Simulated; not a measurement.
{"formula": "C13H8N2OTe", "space_group": "C2", "property": "Bader charges", "method": {"name": "r²SCAN+rVV10, with Bader's analysis of the density", "program": "our DFT code", "known_error": "In our tests on over 100 crystals, our DFT code's and VASP's mean charges of an element differed by 0.01 e in the median, and by about 0.3 e at most, in perchlorates, where our DFT code's match a calculation with all the electrons."}, "notes": ["Sites are numbered by element in the order of the structure's list, and are given only where an element's atoms differ by 0.05 e or more.", "A Bader charge is not an oxidation state: in a salt it's usually smaller, and in an alloy it also counts how the atoms share the space.", "Our own script averages the atoms' charges, and gives any maximum of the density on a bond between two like atoms of a non-metal or metalloid to those atoms.", "The values leave out spin–orbit coupling."], "caution": "The crystal's structure or ground state is in some doubt; see the notes after the results.", "structure": {"cell": {"a": 10.469, "b": 7.624, "c": 13.897, "beta": 95.77}, "sites": [["C", "4c", 0.0331, 0, 0.1706], ["C", "4c", 0.0349, 0.3736, 0.1763], ["C", "4c", 0.0645, 0.2862, 0.8828], ["C", "4c", 0.0671, 0.0938, 0.8845], ["C", "4c", 0.1198, 0.7643, 0.4061], ["C", "4c", 0.1189, 0.6074, 0.3551], ["C", "4c", 0.1279, 0.0897, 0.2235], ["C", "4c", 0.1285, 0.2774, 0.2288], ["C", "4c", 0.1502, 0.279, 0.5918], ["C", "4c", 0.1505, 0.1216, 0.6417], ["C", "4c", 0.2339, 0.5339, 0.3309], ["C", "4c", 0.2349, 0.8506, 0.4327], ["C", "4c", 0.2418, 0.3587, 0.2845], ["H", "4c", 0.0315, 0.8579, 0.1699], ["H", "4c", 0.036, 0.5157, 0.1762], ["H", "4c", 0.0293, 0.819, 0.4228], ["H", "4c", 0.028, 0.543, 0.3353], ["H", "4c", 0.0604, 0.3466, 0.5721], ["H", "4c", 0.0618, 0.064, 0.6605], ["H", "4c", 0.2064, 0.0206, 0.2637], ["H", "4c", 0.2353, 0.9743, 0.4713], ["O", "4c", 0.1565, 0.7772, 0.7068], ["N", "4c", 0.1554, 0.3699, 0.9371], ["N", "4c", 0.1619, 0.0195, 0.9392], ["Te", "4c", 0.2232, 0.7013, 0.9911]], "relaxed_in": "r²SCAN+rVV10", "starting_structure": "a measured one from the Crystallography Open Database"}, "values": {"mean_charges_e": {"C": 0.14, "H": 0.07, "O": -1.18, "N": -1.3, "Te": 1.37}, "charges_of_unlike_sites_e": {"C1": -0.02, "C2": -0.04, "C3": 0.61, "C4": 0.61, "C5": -0.02, "C6": -0.05, "C7": -0.04, "C8": -0.04, "C9": -0.04, "C10": -0.04, "C11": -0.05, "C12": -0.05, "C13": 1.0}, "mean_basin_volumes_Å3": {"C": 10.5, "H": 6.6, "O": 18.7, "N": 15.7, "Te": 30.4}}, "ground_state": {"method": "r²SCAN+rVV10", "program": "our DFT code", "energy_above_hull_meV_per_atom": 287, "magnetic_order": "none"}, "notes_on_the_results": {"notes": ["The basins leave out 2% of the cell, where the density is under 0.001 electrons per bohr³.", "The remaining notes are on the crystal's structure and ground state.", "Its volume ends 5% smaller than in the measured structure from which it began. The calculation leaves out thermal and zero-point expansion.", "In our tests on crystals of molecules, so narrow a gap in r²SCAN+rVV10 was typically 25 to 40% narrower than HSE06's, which may itself be too narrow."]}, "run_times": {"this_property": ["Our DFT code, r²SCAN+rVV10 single point with Bader charges (50 atoms, 75 k-points): 40 s on 16 vCPUs (AMD EPYC)."]}}